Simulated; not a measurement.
{"formula": "Ni4Cu5", "space_group": "I4/mmm", "property": "Bader charges", "method": {"name": "r²SCAN, with Bader's analysis of the density", "program": "our DFT code", "known_error": "In our tests on over 100 crystals, our DFT code's and VASP's mean charges of an element differed by 0.01 e in the median, and by about 0.3 e at most, in perchlorates, where our DFT code's match a calculation with all the electrons."}, "notes": ["A Bader charge is not an oxidation state: in a salt it's usually smaller, and in an alloy it also counts how the atoms share the space.", "Our own script averages the atoms' charges, and gives any maximum of the density on a bond between two like atoms of a non-metal or metalloid to those atoms.", "Electrons between the atoms, as in an electride, count as an atom's unless the density has a maximum there."], "caution": "The crystal's structure or ground state is in some doubt; see the notes after the results.", "structure": {"cell": {"a": 7.468, "c": 3.533}, "sites": [["Ni", "8h", 0.3335, 0.3335, 0], ["Cu", "2a", 0, 0, 0], ["Cu", "8i", 0.3317, 0, 0]], "relaxed_in": "r²SCAN", "starting_structure": "a calculated one from the Alexandria database"}, "values": {"mean_charges_e": {"Ni": -0.03, "Cu": 0.03}, "mean_basin_volumes_Å3": {"Ni": 11.1, "Cu": 10.9}}, "ground_state": {"method": "r²SCAN", "program": "our DFT code", "energy_above_hull_meV_per_atom": 55, "magnetic_order": "ferromagnetic"}, "notes_on_the_results": {"notes": ["The remaining notes are on the crystal's structure and ground state.", "Another structure of this formula, one from Alexandria in space group I4/mmm too but with its atoms arranged differently, lies 11 meV per atom below the crystal.", "DFT often gives a metal weak moments that the real one lacks, so this one's may not be real."]}, "run_times": {"this_property": ["Our DFT code, r²SCAN single point with Bader charges (9 atoms, 1,296 k-points, spin-polarised): 19 s on 16 vCPUs (AMD EPYC)."]}}